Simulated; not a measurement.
{"series": "The resistivity of foreign atoms between the sites of Mo3Al", "what_changes": "the foreign element", "about": "These values are gathered from the members' own records, and the series may have further members that aren't given here. A pair of members is compared in the methods that have both. The methods disagree on it if two put it in opposite orders, each by more than any stated margin, and it's otherwise too close to tell if one is within that margin. Signs are counted likewise. A percentage is null where the mean size is within the margin. Agreement between methods doesn't show that they're right.", "quantities": [{"quantity": "the added resistivity in the dilute limit, in µΩ·cm per at.%, as a mean over directions", "methods_and_checks": ["The cold residual resistivity of a lone relaxed defect, by plane-wave PAW DFT, with no spin–orbit coupling. This method passed its lab check on elemental metals. The main method differed from the measured residual resistivities of 67 solutes and vacancies, in 12 elemental metals, by 30% on average, where our limit for passing is 35%. The 6 vacancies were off by a factor of 1.6 on average (5 too high), and the 12 solutes in cobalt by a factor of 1.6 on average (11 too low). The worst was a magnetic solute, too low by a factor of 4.9 in r²SCAN, but within a quarter in three other functionals. The main method differed from 6 less certain values, among them Ru's only two, by a factor of 2.3 on average. We found no measurement for Rh, Ir or a compound."], "members": [{"member": "H", "r²SCAN": 1.33, "PBEsol": 1.25, "RPBE": 1.34, "LAK": 1.59}, {"member": "C", "r²SCAN": 21.3, "PBEsol": 19.8, "RPBE": 20.9, "LAK": 23.8}, {"member": "N", "r²SCAN": 37.6, "PBEsol": 37.0, "RPBE": 37.4, "LAK": 37.1}, {"member": "O", "r²SCAN": 23.8, "PBEsol": 23.0, "RPBE": 23.8, "LAK": 25.5}, {"member": "F", "r²SCAN": 24.4, "PBEsol": 24.2, "RPBE": 24.6, "LAK": 25.1}, {"member": "Cl", "r²SCAN": 44.4, "PBEsol": 44.9, "RPBE": 45.1, "LAK": 44.6}], "agreement": {"margin": 0.1, "all methods": {"on_each_member's_sign": {"agree": 6, "disagree": 0}, "on_each_pair's_order": {"agree": 14, "disagree": 1}}, "PBEsol against r²SCAN": {"on_each_member's_sign": {"agree": 6, "disagree": 0}, "on_each_pair's_order": {"agree": 15, "disagree": 0}, "mean_difference": -0.447, "mean_absolute_difference_as_percent_of_the_mean_size": 2.4, "mean_absolute_difference_in_changes_between_members_as_percent_of_their_mean_size": 4.7}, "RPBE against r²SCAN": {"on_each_member's_sign": {"agree": 6, "disagree": 0}, "on_each_pair's_order": {"agree": 15, "disagree": 0}, "mean_difference": 0.0517, "mean_absolute_difference_as_percent_of_the_mean_size": 1.0, "mean_absolute_difference_in_changes_between_members_as_percent_of_their_mean_size": 2.5}, "LAK against r²SCAN": {"on_each_member's_sign": {"agree": 6, "disagree": 0}, "on_each_pair's_order": {"agree": 14, "disagree": 1}, "mean_difference": 0.81, "mean_absolute_difference_as_percent_of_the_mean_size": 3.8, "mean_absolute_difference_in_changes_between_members_as_percent_of_their_mean_size": 7.5}}}]}